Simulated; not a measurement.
{"formula": "TiH2", "space_group": "Fm-3m", "property": "relaxed structure and ground state", "method": {"name": "r²SCANh", "program": "dft", "in_general": "The crystal is relaxed with density functional theory in a plane-wave PAW code, using r²SCANh, a hybrid of r²SCAN with a tenth of exact exchange, with spin. DFT starts from a learned potential's guess (PET-MAD or PET-OMat) where that lies near the starting structure, and from the starting structure too where the guess goes far. A few collinear magnetic orders are tried wherever a moment survives, and the relaxation keeps the starting symmetry unless such an order lowers it. All this is at 0 K, for perfectly ordered crystals, without zero-point energy, spin–orbit coupling, a Hubbard U or long-range dispersion forces. Here r²SCAN relaxes each crystal first and searches its magnetic orders. r²SCANh then relaxes it again on a coarser k-mesh, and its energy is corrected to the usual mesh by the change that r²SCAN shows between the two. That leaves an error of about 2 meV per atom in an insulator, and up to 20 in a metal. Where both functionals give a crystal no moments and a gap of over 0.15 eV, and r²SCAN shows that the coarser mesh displaces its structure, that is corrected in the same way."}, "notes": ["r²SCANh began from r²SCAN's result, and ran on a coarser k-mesh. Its energy is corrected to the usual mesh by the change that r²SCAN shows between the two, which in a metal leaves it uncertain by 5 to 20 meV per atom."], "values": {"volume_Å3_per_atom": 7.06, "density_g_per_cm3": 3.91, "band_gap_eV": 0.0, "magnetic_order": "ferromagnetic", "net_spin_moment_μB_per_formula_unit": 0.32, "largest_atomic_spin_moment_μB": 0.2}, "structure": {"cell": {"a": 4.391}, "sites": [["Ti", "4a", 0, 0, 0], ["H", "8c", 0.25, 0.25, 0.25]], "relaxed_in": "r²SCANh", "starting_structure": "a calculated one from the Materials Project", "before_relaxation": {"space_group": "Fm-3m", "cell": {"a": 4.409}, "sites": [["Ti", "4a", 0, 0, 0], ["H", "8c", 0.25, 0.25, 0.25]]}}, "measured": ["Measured at an unlisted temperature, in space group I4/mmm: a = 3.193 Å and c = 4.267 Å (Yakel, Acta Crystallographica 11, 46, 1958; COD 2310984). That crystal had deuterium in place of hydrogen. The relaxed volume is 2.7% smaller. The relaxed crystal is more symmetric than the measured one: its cell's shape differs by strains of up to 3.8%."], "notes_on_the_results": {"notes": ["Relaxed TiH₂: space group Fm-3m, 3 atoms in the primitive cell, 7.06 Å³ per atom, 3.91 g/cm³", "Neighbours: Ti has 8 H at 1.90 Å and 12 Ti at 3.11 Å [TiH₈ cube]. H has 4 Ti at 1.90 Å.", "Formation energy: −0.553 eV per atom, from hcp Ti (space group P6_3/mmc) and H₂ molecules.", "Magnetism: ferromagnetic, with a net moment of 0.32 μB per formula unit (μ₀M = 0.174 T). The moments within atomic spheres, whose radii are about 0.4 of each atom's shortest bond and so grow with it, are Ti 0.20 μB. This order is the lowest that a search in r²SCAN found from four collinear starts. In r²SCAN itself, the best order with opposed spins lies 2.1 meV per Ti above parallel spins.", "r²SCAN had relaxed the crystal to 7.13 Å³ per atom.", "Band gap (r²SCANh): none, so it is a metal."]}, "run_times": {"this_calculation": ["The learned potential PET-MAD, first guess at the structure, which DFT may not use (3 atoms): 11 s on 4 vCPUs (AMD EPYC).", "r²SCAN single point, 11 runs: from 2 s (3 atoms, 432 k-points, spin-polarised) to 4 s (3 atoms, 21×21×21 k-mesh, spin-polarised) on 4 vCPUs (AMD EPYC), summing to 29 s.", "r²SCAN relaxation, 3 runs (3 atoms): from 4 s (12×12×12 k-mesh, spin-polarised, 5 steps) to 7 s (21×21×21 k-mesh, spin-polarised, 4 steps) on 4 vCPUs (AMD EPYC), summing to 15 s.", "r²SCANh single point, 5 runs (3 atoms, 10×10×10 k-mesh): from 11 s to 78 s (spin-polarised) on 16 vCPUs, summing to 2.8 min.", "PBEsol+U single point, 2 runs (3 atoms, 5×5×5 k-mesh, spin-polarised): 2 to 3 s each on 4 vCPUs (AMD EPYC).", "PBEsol+U search for the lowest filling of the orbitals (3 atoms, 5×5×5 k-mesh, spin-polarised, light settings): 1 s on 4 vCPUs (AMD EPYC).", "r²SCANh relaxation, 2 runs (3 atoms, 10×10×10 k-mesh, 4 steps): 25 s and 4.2 min (spin-polarised) on 16 vCPUs (AMD EPYC).", "Together these used 2.1 vCPU-hours."]}}